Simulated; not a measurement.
{"formula": "MoN", "space_group": "Pnma", "property": "surface energy and work function", "of": {"face": "(1 0 1)", "termination": "N, with 2 Mo at 0.47 Å beneath it as cut"}, "method": {"name": "r²SCAN on a slab", "program": "dft", "known_error": "In our r²SCAN tests, work functions were 0.2 eV too low on average and up to 0.7 (37 faces of 16 crystals), and five elements' mean surface energies within 21% of measurement; compounds' are untested."}, "notes": ["The surface stress is rough: in our test on one face of a metal, it went from 0.8 to 1.9 N/m with the mesh and the thickness.", "The cut breaks 27.9 Mo–Mo (2.82 to 3.13 Å) and 27.9 Mo–N (2.18 to 2.22 Å) bonds per nm², for the two new faces together.", "The slab is bare and stoichiometric. A learned potential (PET-OMat) chose its cut and starting positions, from which r²SCAN relaxed it. A reconstruction may have been missed, and no other thickness was tried.", "The remaining notes are on the crystal's structure and ground state.", "A measured crystal that otherwise matches it is reported with a distortion to a lower symmetry, which the calculated one lacks."], "values": {"surface_energy_J_per_m2": 2.32, "work_function_eV": 3.74, "tensile_surface_stress_averaged_over_directions_N_per_m": 2.4, "outer_atoms_move_out_from_slab_middle_A": {"N": -0.07}}, "measured": ["Measured on MoN (phase not stated): work function 5.33 eV (capacitor top electrode material)."], "structure": {"cell": {"a": 5.617, "b": 2.854, "c": 5.018}, "sites": [["Mo", "4c", 0.0022, 0.25, 0.2221], ["N", "4c", 0.2333, 0.25, 0.582]], "relaxed_in": "r²SCAN", "starting_structure": "a guess, made by putting other elements into a known structure and scaling its cell", "slab": {"atoms": 24, "thickness_A": 11.2, "surface_cell": {"a": 2.85, "b": 7.53, "gamma": 90.0}}}, "ground_state": {"method": "r²SCAN", "program": "dft", "energy_above_hull_meV_per_atom": 30, "magnetic_order": "none"}, "notes_on_the_results": {"notes": ["Another cut of this face gives 2.32 J/m²."]}, "run_times": {"this_property": ["The learned potential PET-OMat, first guess at the structure, which DFT may not use (8 atoms): 11 s on 4 vCPUs (AMD EPYC).", "The learned potential PET-OMat, screening and relaxations of candidate slabs, 4 runs (at most 112 atoms): from 41 s (1 face) to 3.9 min (13 faces) on 16 vCPUs (AMD EPYC), summing to 6.6 min.", "r²SCAN relaxation in a fixed cell, 5 runs (cell with vacuum): from 37 s (24 atoms, 65 k-points, 5 steps) to 1.7 min (48 atoms, 49 k-points, 9 steps) on 16 vCPUs (Intel Xeon), summing to 4.7 min.", "r²SCAN single point, 8 runs: from 5 s (8 atoms, 2,508 k-points) to 99 s (48 atoms, 100 k-points, cell with vacuum) on 16 vCPUs, summing to 5.2 min.", "Together these used 4.4 vCPU-hours.", "These runs were for 5 cuts of its faces together."]}}